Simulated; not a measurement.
{"material": "an amorphous solid of 20.3% PbO, 5.2% Bi₂O₃, 4.9% Al₂O₃, 69.6% SiO₂ by moles", "nominal_atomic_percent": {"Al": 3.27, "Bi": 3.44, "O": 63.29, "Pb": 6.77, "Si": 23.22}, "how_its_cells_were_made": "The learned potential PET-MAD-S 1.6 cooled 6 melts of about 99 atoms (starting temperature 4000 to 4200 K) at 88 to 93 K/ps, with its pressure corrected to DFT's, to 45% of their starting temperature, and then to 300 K in a few ps. VASP, in r²SCAN+rVV10 without spin, then relaxed each glass's atoms and volume at 0 K. Springs kept the hot anions from pairing. So fast a quench leaves more disorder than a real glass has, and the composition may really crystallise or unmix.", "cell": "Number 3 of 6. One cell's values scatter about the glass's.", "atoms_in_the_cell": {"Al": 3, "Bi": 3, "O": 62, "Pb": 7, "Si": 23}, "structure": {"method": "A learned potential's quench, last relaxed in r²SCAN+rVV10 by our DFT code.", "cubic_cell_side_angstrom": 11.276, "positions_angstrom": {"Al": [[2.38, 10.69, 6.02], [9.55, 9.23, 7.5], [4.03, 4.96, 5.46]], "Bi": [[7.34, 4.44, 4.45], [7.46, 0.32, 4.88], [1.46, 6.88, 5.78]], "O": [[6.18, 4.47, 0.01], [1.2, 1.27, 9.05], [2.34, 9.78, 7.5], [9.24, 7.87, 8.66], [8.41, 6.21, 4.76], [9.77, 7.94, 6.19], [4.84, 9.55, 10.63], [10.1, 1.56, 4.84], [2.85, 5.86, 4.51], [6.69, 11.0, 1.94], [1.19, 4.79, 2.51], [9.55, 10.55, 6.0], [2.59, 9.56, 4.73], [2.44, 5.69, 9.55], [10.61, 3.26, 7.89], [0.1, 6.6, 4.15], [2.31, 10.83, 2.33], [3.03, 3.4, 8.36], [0.61, 5.12, 6.6], [11.03, 9.91, 8.2], [2.62, 8.2, 2.46], [1.98, 0.88, 0.39], [7.05, 9.18, 3.78], [6.0, 8.44, 1.44], [10.63, 8.47, 1.48], [10.21, 5.94, 1.93], [10.29, 4.09, 3.85], [1.22, 7.82, 8.84], [11.08, 5.59, 9.04], [7.22, 4.74, 2.41], [4.98, 4.95, 9.05], [3.6, 0.74, 6.05], [5.57, 5.46, 4.82], [9.82, 1.24, 11.08], [5.71, 1.52, 4.56], [4.43, 0.83, 1.26], [7.37, 6.06, 9.52], [3.71, 0.55, 9.69], [2.68, 2.81, 1.57], [3.96, 3.2, 5.48], [6.57, 10.13, 6.18], [7.26, 8.51, 10.38], [8.28, 10.25, 8.29], [5.2, 6.9, 10.8], [6.64, 2.33, 1.48], [0.83, 0.19, 5.81], [8.65, 3.62, 0.38], [0.67, 2.25, 3.06], [9.23, 5.41, 7.1], [7.24, 7.27, 6.83], [3.27, 1.45, 3.49], [10.72, 10.51, 3.66], [7.31, 1.1, 6.95], [3.5, 5.64, 7.03], [5.67, 10.88, 8.46], [4.61, 9.87, 3.15], [0.0, 3.27, 0.76], [0.63, 6.7, 11.23], [1.65, 10.16, 10.04], [6.18, 0.6, 10.76], [9.22, 6.93, 11.1], [9.47, 2.08, 2.31]], "Pb": [[10.05, 1.05, 8.83], [3.33, 6.19, 2.29], [0.02, 10.64, 1.37], [9.51, 8.39, 3.7], [4.84, 2.1, 7.78], [5.71, 8.05, 5.54], [1.32, 2.56, 7.0]], "Si": [[11.06, 5.38, 3.17], [9.8, 2.53, 0.73], [10.68, 11.25, 5.09], [8.66, 6.73, 6.33], [10.42, 2.47, 3.56], [1.19, 3.27, 1.87], [2.95, 1.11, 1.85], [5.84, 8.35, 11.11], [1.01, 6.46, 9.67], [3.44, 4.95, 8.51], [1.23, 9.44, 8.62], [7.03, 10.88, 7.56], [6.0, 0.93, 1.08], [5.97, 5.6, 10.15], [2.1, 0.47, 10.11], [4.13, 1.71, 4.79], [8.32, 7.37, 9.83], [10.51, 7.05, 0.76], [7.2, 3.82, 1.09], [3.0, 9.59, 3.16], [10.65, 4.85, 7.66], [6.09, 9.61, 2.57], [5.08, 10.99, 9.95]]}}, "density": {"method": "The volume that VASP's r²SCAN+rVV10 gave after the learned potential's quench.", "known_error": "It was 4% from the measured density (root mean square) in 45 oxide glasses and dense films.", "g_per_cm3": 4.4}, "thermal_conductivity": {"method": "Calculated by the harmonic theory of Allen and Feldman, in r²SCAN+rVV10 without spin, by our plane-wave PAW DFT code. That relaxed the cell's atoms again at its volume, to 0.003 eV/Å, and found its force constants by perturbation theory, at 500 eV and Γ. They were interpolated to 4×4×4 wavevectors, with the long-ranged forces of the Born charges. A mode's diffusivity sums its couplings to the others by the heat flux, and we gave that sum's delta function a Gaussian's standard deviation of 1.4 meV, which is four spacings of the lower half of the modes. The modes have Bose–Einstein statistics, and the structure is frozen at every temperature. Anharmonicity, the long free paths of sound waves, any electrons' heat and a film's interfaces are left out.", "known_error": "It usually reads low, and it failed its check on films. For about 55 bulk oxide glasses at room temperature, it gave a median 0.8 of the measured value, and 0.65 to 1.1 for eight in ten. About a quarter of those were measured as diffusivities, which we multiplied by our own heat capacities. For 19 oxide and nitride films the median was 0.8 too, but that range was 0.5 to 1.6, and it predicted the changes between one laboratory's films no better than assuming none. In–Zn and In–Ga–Zn oxides read 0.45 to 0.75, and no oxide of Hf or Zr could be checked. Other temperatures are nearly unchecked, and the cold values can be much lower still, as Si₃N₄'s was at 100 K.", "at_300_k_w_per_m_k": 0.607, "along_x_y_and_z_at_300_k_w_per_m_k": [0.594, 0.64, 0.588], "by_temperature_w_per_m_k": {"100 K": 0.309, "150 K": 0.424, "200 K": 0.505, "250 K": 0.563, "300 K": 0.607, "400 K": 0.667, "500 K": 0.704, "600 K": 0.728}}, "dielectric_response": {"method": "Perturbation theory in r²SCAN+rVV10 by our DFT code, on a shifted 2×2×2 mesh, with the ions' part from the harmonic modes at Γ. One soft mode can dominate that part in a cell.", "known_error": "These weren't themselves checked against measurements. In 356 oxide cells both constants were a median 2% above those of a method in VASP, whose static constant erred by about 25% against measured oxides. That one was 1.6 to 1.8 times too high for five of nine films with much La or Zr, and only 0.4 to 0.6 of the four highest measured constants, those of Nb₂O₅, SrTa₂O₆, LaLuO₃ and a bismuth borate.", "electronic_dielectric_constant": 2.93, "static_dielectric_constant": 8.25, "mean_born_charges_e": {"Al": 2.79, "Bi": 3.38, "O": -1.85, "Pb": 2.83, "Si": 3.33}}, "run_times": ["r²SCAN+rVV10 relaxation, perturbation theory with a field and Allen–Feldman sums in our DFT code (98 atoms): 579 s on 16 vCPUs (Intel Xeon)."]}